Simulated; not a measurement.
{"property": "core-level binding energies and their shifts (XPS)", "surface": "bare anatase TiO₂(101)", "species": "SiH2Cl2 (dichlorosilane), adsorbed whole. 2 of its Cl are each bonded to 1 Ti of the surface.", "structure_from": "r²SCAN+rVV10 in our DFT code relaxed it, after a search with a learned potential. It's the lowest structure found in which the adsorbate stays whole, but the search also met a lower product of a reaction. In that functional it lies at -0.74 eV from the clean slab and the free adsorbate.", "series": ["Core levels after adsorption of the chlorosilanes on bare anatase TiO₂(101), changing the number of Cl", "Core levels after adsorption of the disubstituted silanes, SiH2X2, on bare anatase TiO₂(101), changing the group X", "Core levels after adsorption of SiH2Cl2 on bare oxides, changing the oxide", "Core levels after adsorption of SiH2Cl2 on bare TiO₂ and SrTiO₃, changing the form and face"], "slab": "The slab was cut from the bulk crystal, with 4 corrugated layers, of which the lowest is held. Its back is bare and relaxed. Here its cell has 96 O, 48 Ti, Si, 2 H and 2 Cl in all, on 1.16 nm², which makes 0.86 of the added species per nm².", "definition": "A binding energy is the energy that takes one electron out of that atom's core shell, with the other electrons relaxed and the nuclei held, as in the main line of an X-ray photoelectron spectrum (XPS). It counts from the clean face's vacuum level, with the substrate's own lines held where they are on the clean face, as spectra are aligned in practice. A measured spectrum counts from the sample's Fermi level, and so lies several eV lower, so it's the distances between the lines here, the substrate's included, that compare with one. A shift is this line less the other, so that a positive one is a higher binding energy. Its initial-state part is the change in the depth of the shell's Kohn–Sham level without a hole, and its final-state part is the rest, which is negative where the hole is better screened. Satellites, multiplets and vibrations are left out.", "method": "Plane-wave PAW DFT in VASP 6.6.1, in r²SCAN, HSE06 and PBEsol, all on that one structure, with a cutoff of 450 eV, real-space projectors, Gaussian smearing of 0.05 eV, the Γ point, and the Coulomb kernel cut off across the vacuum. The PAW files are O, Ti_sv, Si_GW, H and Cl_GW. Each energy is the difference of two self-consistent total energies, with and without the hole (ΔSCF). The hole is spherical and has no spin, and the rest of the core is frozen. The runs have no spin. The electron leaves the slab. Our own classical correction turns the thin slab, with a hole in every cell, into a thick solid with one hole. It treats the hole as a charge in a layered dielectric (after Komsa and Pasquarello, Phys. Rev. Lett. 110, 095505, 2013), whose permittivity is the slab's own answer to a field in r²SCAN. With a hole the bands' fillings are held, with few or no empty bands, so VASP's warnings of too few bands and of their order are expected. The energy is minimised until a step gains under 3 meV, or for at most 16 steps (twice, if those still gain over 30), in PBEsol from the ground state's orbitals, and then in each other functional from the last one's. That aims at the state which grows out of the ground state, though where the hole pulls an empty level down, electrons can drift into it. Charges are Bader's, from critic2, and count the hole's own. They're only a rough guide to a shift, since a hole makes its atom's basin swell, and the border between two atoms of one element moves easily. So a species' gain of Bader electrons overstates what the hole draws from the slab, most of all where its atom is bonded to the surface. A bond here is a distance within about 0.4 Å of the sum of two covalent radii.", "scale": "The calculation gives only differences, so each functional is made to match one measured line of each element, which no shift depends on: Si 2p3/2 at 107.1 eV in SiH4 gas (our estimate from the 107.3 eV that Ozaki et al., 2016 give for Si 2p, which we take for the doublet's centre); Cl 2p3/2 at 207.39 eV in HCl gas (as given by Beach, 1985); Ti 2p3/2 at 453.8 eV from the Fermi level in titanium (as given by the X-Ray Data Booklet), with HSE06 made to match r²SCAN on TiCl4 gas instead; O 1s at 539.9 eV in H2O gas (as given by Ozaki et al., 2016). ", "known_errors": "Our lab check was on OH, water and small molecules on oxides, half of them on TiO₂. r²SCAN missed 14 measured shifts between two lines of one element in one sample by 0.30 eV on average, or 11% of their mean size (HSE06 by 0.31 eV and PBEsol by 0.29 eV), and by 1.1 at most, and had the right sign in 14 of the 14 of 0.2 eV or more. It missed 4 distances between lines of unlike elements by 0.34 eV on average, or 0.16% (HSE06 by 0.26 eV and PBEsol by 0.53 eV), and by 0.5 at most. That met our own marks. It had no case like this one, with such a species on this sort of substrate, so these values' errors may be larger. A transition metal's own line in a compound is less sure: r²SCAN missed 6 measured shifts of Ti, Cr, Fe and Co between gases by 0.45 eV on average, or 18% (HSE06 by 0.30 eV). The scale of Ti is set in a metallic crystal, and carries over to other materials less well. On such scales r²SCAN's binding energies of gases were off from measurements by -0.1 to +0.1 eV for Sn, -1.2 to -0.3 eV for Ti, -1.1 to -0.3 eV for Cr, +0.3 to +0.4 eV for Fe and +0.2 to +0.9 eV for Co (at most 0.3%), and no other element was tested. A distance between such a line and another element's has that error too, and shifts between like compounds should be surer. On the molecules by which we chose the PAW files, r²SCAN's shifts differed on average from those of all-electron PySCF, whose whole core relaxes, by 0.18 eV for Si (7%; 6 molecules; 0.11 eV in the final-state part alone), 0.09 eV for Cl (3%; 7 molecules; 0.03 eV in the final-state part alone), 0.09 eV for Ti (3%; 3 molecules; 0.10 eV in the final-state part alone) and 0.03 eV for O (2%; 8 molecules; 0.05 eV in the final-state part alone). In tests on a few insulators and semiconductors, a line moved by 0.03 eV on average and 0.16 at most with the holes twice as far apart, at the same coverage (21 holes, in PBEsol); by 0.03 eV on average and 0.10 at most with a thicker slab (9 holes, in PBEsol); by 0.01 eV on average and 0.08 at most with a finer k-mesh (15 holes, in PBEsol); by 0.03 eV on average and 0.13 at most with a cutoff of 600 eV and exact projectors (9 holes, in r²SCAN). Between our thin slabs of one compound, the distance of the substrate's own lines from each other varies by up to about 0.4 eV (0.7 in SrTiO₃). No shift of a surface species from a free molecule was checked against measurements, and such a one also has the error of the face's vacuum level. The lines are for this coverage, and include the field of the species in the other cells. In three PBEsol tests outside metals, a quarter of the coverage moved a line by 0.14 to 0.37 eV, or 14 to 27% of the species' change to the vacuum level. A line also depends on its structure: bonds 0.02 Å shorter moved one molecule's Hf 4f by 0.22 eV.", "substrate": {"about": "Its own lines are of a hole on one atom near the clean slab's middle, which is only 6 Å under its outermost atoms, moved by their initial-state shifts to the mean of that element's atoms there.", "binding_energy_eV": {"Ti 2p3/2": {"r²SCAN": 463.4, "HSE06": 463.7, "PBEsol": 462.98}, "O 1s": {"r²SCAN": 535.58, "HSE06": 535.64, "PBEsol": 535.67}}, "electronic_permittivity_in_the_slab's_middle_in_r²SCAN": 5.3, "change_of_the_vacuum_level_from_the_clean_face's_in_r²SCAN_eV": -0.58}, "lines": [{"line": "Si 2p3/2", "atom": "Si1", "which_is": "Si in SiH2Cl2, bonded to 2 H and 2 Cl", "atoms_like_it_with_itself": 1, "bond_lengths_ang": {"H": [1.47, 1.47], "Cl": [2.06, 2.06]}, "height_over_the_clean_face's_outermost_heavy_atom_ang": 2.5, "binding_energy_eV": {"r²SCAN": 108.38, "HSE06": 108.47, "PBEsol": 108.18}, "shifts": [{"from": "free SiH2Cl2's Si bonded to 2 H and 2 Cl", "eV": {"r²SCAN": -0.47, "HSE06": -0.42, "PBEsol": -0.55}, "initial-state_part_in_r²SCAN_eV": 0.75, "final-state_part_in_r²SCAN_eV": -1.22}], "in_r²SCAN": {"bader_charge_without_and_with_the_hole_e": [2.74, 1.97], "species'_gain_of_bader_electrons_with_the_hole": 0.1, "correction_for_the_hole's_images_already_included_eV": 3.67}}, {"line": "Cl 2p3/2", "atom": "Cl2", "which_is": "Cl in SiH2Cl2, bonded to Si, and to Ti of the surface", "atoms_like_it_with_itself": 2, "bond_lengths_ang": {"Si": [2.06], "surface Ti": [2.95]}, "height_over_the_clean_face's_outermost_heavy_atom_ang": 1.9, "binding_energy_eV": {"r²SCAN": 206.03, "HSE06": 206.05, "PBEsol": 205.93}, "shifts": [{"from": "free SiH2Cl2's Cl bonded to Si", "eV": {"r²SCAN": -0.43, "HSE06": -0.38, "PBEsol": -0.52}, "initial-state_part_in_r²SCAN_eV": 0.96, "final-state_part_in_r²SCAN_eV": -1.39}], "in_r²SCAN": {"bader_charge_without_and_with_the_hole_e": [-0.73, 0.01], "species'_gain_of_bader_electrons_with_the_hole": 0.1, "correction_for_the_hole's_images_already_included_eV": 3.61}}, {"line": "Ti 2p3/2", "atom": "Ti3", "which_is": "surface Ti bonded to 5 O, and to Cl of the species", "atoms_like_it_with_itself": 2, "bond_lengths_ang": {"O": [1.79, 1.83, 1.96, 1.96, 2.03], "species Cl": [2.95]}, "height_over_the_clean_face's_outermost_heavy_atom_ang": -0.8, "binding_energy_eV": {"r²SCAN": 463.29, "HSE06": 463.53, "PBEsol": 462.88}, "shifts": [{"from": "the substrate's own line", "eV": {"r²SCAN": -0.11, "HSE06": -0.17, "PBEsol": -0.1}, "initial-state_part_in_r²SCAN_eV": -0.33, "final-state_part_in_r²SCAN_eV": 0.22}], "in_r²SCAN": {"bader_charge_without_and_with_the_hole_e": [2.26, 2.06], "correction_for_the_hole's_images_already_included_eV": 3.09}}], "agreement_of_the_functionals": {"shifts_whose_sign_they_agree_on": 3, "shifts_whose_sign_they_disagree_on": 0, "their_mean_span": "0.11 eV, or 33% of the shifts' mean size"}, "clean_face's_top_atoms'_binding_energies_in_r²SCAN_eV": ["Ti bonded to 5 O, 0.9 Å deep: 463.26", "Ti bonded to 6 O, 1.4 Å deep: 463.46"], "structure": {"about": "In Å, with z along the outward normal. The atoms with lines are numbered, and the rest of the species and the slab's nearest atoms follow.", "cell_ang": [[11.325, 0.0, 0.0], [0.0, 10.247, 0.0], [0.0, 0.0, 27.0]], "atoms": ["Si1 0.00 0.00 0.00", "Cl2 1.70 -0.99 -0.62", "Ti3 1.90 0.14 -3.33", "H 0.00 1.35 -0.57", "H 0.00 -0.06 1.47", "Cl -1.70 -0.99 -0.62", "O 1.92 1.09 -4.85", "O 1.88 1.76 -2.48", "O 3.79 -0.37 -3.14", "O 0.00 -0.34 -3.20", "O 1.89 -1.80 -3.93", "O -1.88 1.76 -2.48", "Ti 1.89 2.92 -3.90", "Ti -1.90 0.14 -3.33", "Ti 3.78 -2.20 -3.92", "Ti 0.00 -2.19 -3.94", "O -3.79 -0.37 -3.14", "O -1.89 -1.80 -3.93", "O 0.00 -3.36 -2.52"]}, "run_times": ["the ground state of a slab in VASP, in PBEsol and then r²SCAN and then HSE06, with its answer to a field (149 atoms): 4,218 s on 16 vCPUs (AMD EPYC).", "a core hole of a slab in VASP, in PBEsol and then r²SCAN and then HSE06, 3 runs (149 atoms): 2,320 to 4,157 s each on 16 vCPUs (AMD EPYC)."]}